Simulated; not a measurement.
{"formula": "TiCu2Zn3", "space_group": "P4/mmm", "property": "plasma frequency and Fermi velocity", "method": {"name": "r²SCAN", "program": "The DFT code and BoltzTraP2 26.3.1", "known_error": "In our tests on 28 metals, its plasma frequencies missed the measured ones by 13% in the median and were mostly too high, most of all in the magnets Fe and FeSn, at 1.7 and 2.6 times the measured."}, "notes": ["BoltzTraP2 interpolated the bands from 338 irreducible k-points. The sums over the Fermi surface are at 300 K, without spin–orbit coupling. The plasma frequency is Drude's, unscreened. All electrons are taken to have one mean free path λ, which isn't calculated. Correlations that make electrons heavier are left out.", "These are the figures of the magnetic order that is given, and can change much with that order.", "The remaining notes are on the crystal's structure and ground state.", "r²SCAN can give a metal moments that are too large, or that the real one lacks, and can choose the wrong order."], "caution": "The crystal's structure or ground state is in some doubt; see the notes after the results.", "structure": {"cell": {"a": 2.839, "c": 9.987}, "sites": [["Ti", "1a", 0, 0, 0], ["Cu", "2g", 0, 0, 0.3451], ["Zn", "1d", 0.5, 0.5, 0.5], ["Zn", "2h", 0.5, 0.5, 0.1913]], "relaxed_in": "r²SCAN", "starting_structure": "a calculated one from the Alexandria database"}, "values": {"plasma_frequency_eV": 5.37, "rms_fermi_velocity_1e5_m_per_s": 6.76, "resistivity_times_mean_free_path_1e-16_ohm_m2": 12.3, "lowest_plasma_frequency_eV": 3.61, "highest_plasma_frequency_eV": 6.06, "resistivity_times_mean_free_path_along_best_axis_1e-16_ohm_m2": 9.76, "resistivity_times_mean_free_path_along_worst_axis_1e-16_ohm_m2": 26.0}, "ground_state": {"method": "r²SCAN", "program": "dft", "energy_above_hull_meV_per_atom": 22, "magnetic_order": "antiferromagnetic", "kind_of_order_is_decided_in_this_method": false}, "notes_on_the_results": {"notes": ["The plasma frequency is 6.06 eV in the ab plane and 3.61 along c, with a root mean square of 5.37. On their own k-mesh, these sums have 0.32 states per eV and atom at the Fermi level.", "The resistivity times λ is 9.76 × 10⁻¹⁶ Ω m² in the ab plane and 26.0 along c, with a harmonic mean of 12.3.", "The remaining notes are on the crystal's structure and ground state.", "The magnetic order is undecided, since the lowest states are too close to rank with confidence."]}, "run_times": {"this_property": ["r²SCAN single point with band energies, 5 runs (12 atoms, 576 k-points, spin-polarised): from 16 s (bands at 70 k-points) to 38 s (bands at 320 k-points) on 16 vCPUs (AMD EPYC), summing to 2.5 min.", "BoltzTraP2, band interpolation and Boltzmann transport, 3 runs (12 atoms, 18 bands): from 24 s (70 irreducible k-points) to 30 s (155 irreducible k-points) on 4 vCPUs (AMD EPYC), summing to 78 s.", "Together these used 45 vCPU-minutes."]}}